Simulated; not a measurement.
{"material": "amorphous As₂₇S₇₃", "nominal_atomic_percent": {"As": 27.0, "S": 73.0}, "how_its_cells_were_made": "A learned potential (a NEP) cooled 6 melts of about 100 atoms (starting temperature 1200 K) at 0.7 K/ps, under 0.3 GPa, and another, PET-MAD, annealed them. VASP, in r²SCAN+rVV10 without spin, then relaxed each glass's atoms and volume at 0 K. The melts were cooled under a load, which was chosen to bring six trial glasses near their measured densities. So fast a quench leaves more disorder than a real glass has, and the composition may really crystallise or unmix.", "cell": "Number 3 of 6. One cell's values scatter about the glass's.", "atoms_in_the_cell": {"As": 26, "S": 71}, "structure": {"method": "A learned potential's quench, last relaxed in r²SCAN+rVV10 by our DFT code.", "cubic_cell_side_angstrom": 13.756, "positions_angstrom": {"As": [[6.99, 11.14, 10.59], [12.99, 2.49, 8.18], [1.27, 6.49, 4.9], [3.83, 9.36, 13.11], [11.86, 3.27, 3.19], [5.83, 7.5, 3.79], [3.45, 2.33, 1.61], [8.0, 12.95, 13.27], [8.61, 3.79, 1.57], [0.92, 1.82, 12.65], [13.24, 8.54, 11.16], [10.53, 3.09, 12.41], [10.65, 8.58, 3.33], [10.1, 3.67, 8.89], [5.13, 12.99, 1.18], [7.0, 3.2, 10.4], [13.46, 10.97, 4.06], [9.06, 12.75, 5.48], [2.48, 11.15, 1.89], [6.45, 0.2, 6.79], [11.28, 12.96, 12.14], [9.87, 9.88, 11.57], [5.97, 7.26, 7.82], [13.52, 5.98, 8.87], [3.83, 5.91, 12.56], [3.55, 11.66, 10.27]], "S": [[11.3, 4.7, 0.05], [13.43, 10.74, 10.69], [1.97, 5.28, 0.02], [1.92, 10.55, 4.01], [5.02, 2.44, 9.54], [3.0, 7.8, 11.66], [5.11, 10.02, 10.03], [4.88, 6.77, 0.64], [1.59, 4.58, 6.14], [8.05, 7.09, 13.24], [3.27, 13.66, 6.33], [6.83, 5.61, 6.49], [8.05, 2.87, 8.4], [2.19, 9.11, 0.93], [10.18, 8.49, 6.61], [12.51, 3.33, 1.0], [4.08, 0.46, 2.81], [12.91, 8.81, 3.53], [0.12, 5.51, 3.18], [10.94, 9.93, 7.95], [9.71, 2.64, 3.21], [7.38, 0.37, 4.76], [1.37, 3.43, 11.08], [13.71, 13.24, 1.28], [6.77, 5.95, 0.63], [0.33, 0.53, 8.01], [1.82, 0.8, 9.39], [6.67, 2.91, 2.4], [12.08, 2.4, 6.06], [2.71, 11.18, 12.31], [11.21, 1.75, 9.4], [10.78, 8.32, 1.05], [3.05, 1.37, 13.35], [0.71, 5.05, 12.18], [4.8, 12.31, 6.49], [8.8, 8.67, 0.58], [2.87, 6.28, 3.21], [0.36, 8.12, 9.09], [12.95, 11.39, 12.58], [8.41, 10.75, 4.62], [10.07, 12.32, 0.21], [8.04, 12.5, 7.49], [11.77, 11.39, 6.84], [1.84, 5.37, 8.0], [6.97, 10.94, 12.86], [0.58, 0.56, 4.44], [11.82, 5.52, 3.53], [0.46, 1.03, 2.41], [8.7, 2.35, 13.55], [10.58, 6.63, 7.35], [6.59, 5.46, 10.44], [4.97, 5.78, 9.21], [4.88, 8.94, 5.31], [9.8, 10.7, 3.09], [9.7, 4.62, 10.94], [13.72, 10.92, 6.34], [12.44, 0.54, 5.27], [1.05, 0.07, 11.15], [11.04, 8.12, 10.7], [7.63, 6.69, 4.93], [4.83, 13.3, 11.24], [5.77, 0.5, 9.68], [4.01, 1.59, 5.72], [12.46, 5.95, 6.82], [4.58, 5.64, 4.11], [8.2, 9.26, 10.17], [4.75, 11.02, 2.24], [5.5, 2.76, 0.67], [10.25, 11.91, 10.46], [7.34, 13.1, 1.68], [4.0, 7.79, 6.77]]}}, "density": {"method": "The volume that VASP's r²SCAN+rVV10 gave after the learned potential's quench.", "known_error": "It was about 4% under the measured density in 32 chalcogenide glasses and films.", "g_per_cm3": 2.69}, "thermal_conductivity": {"method": "Calculated by the harmonic theory of Allen and Feldman, in r²SCAN+rVV10 without spin, by our plane-wave PAW DFT code. That relaxed the cell's atoms again at its volume, to 0.003 eV/Å, and found its force constants by perturbation theory, at 300 eV and Γ. They were interpolated to 4×4×4 wavevectors. The long-ranged forces of the Born charges are left out in this cell, where the filled and empty levels at that k-point, which may be a defect's, lie within 0.5 eV, and the levels there are smeared by 0.05 eV. A mode's diffusivity sums its couplings to the others by the heat flux, and we gave that sum's delta function a Gaussian's standard deviation of 0.56 meV, which is four spacings of the lower half of the modes. The modes have Bose–Einstein statistics, and the structure is frozen at every temperature. Anharmonicity, the long free paths of sound waves, any electrons' heat and a film's interfaces are left out.", "known_error": "It usually reads low, and it failed its check on changes. For about 35 chalcogenide glasses and films at room temperature, it gave a median of about 0.75 of the measured value, and 0.6 to 1.15 for eight in ten. Most bulk selenides read about 0.7, as did Ge₂Sb₂Te₅, the best-measured film, while one laboratory's films and two Te-rich glasses mostly read high. It followed the changes among bulk Ge–Ga–Se glasses, but among like tellurides it did worse than assuming none. Other temperatures are unchecked, and many such glasses soften or crystallise below 600 K.", "cautions": ["Some of these results are doubtful; see the notes after them."], "at_300_k_w_per_m_k": 0.189, "along_x_y_and_z_at_300_k_w_per_m_k": [0.227, 0.156, 0.182], "by_temperature_w_per_m_k": {"100 K": 0.162, "150 K": 0.176, "200 K": 0.183, "250 K": 0.186, "300 K": 0.189, "400 K": 0.191, "500 K": 0.192, "600 K": 0.193}, "notes_on_the_results": {"cautions": ["In this cell, some interpolated modes away from Γ are imaginary, and are left out."]}}, "run_times": ["r²SCAN+rVV10 relaxation, perturbation theory and Allen–Feldman sums in our DFT code (97 atoms): 552 s on 16 vCPUs (AMD EPYC)."]}